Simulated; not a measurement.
{"formula": "NaBa3PdO6", "space_group": "R-3c", "property": "orbital make-up of the electronic states", "method": {"name": "r²SCAN, with Löwdin's projections of the states", "program": "our DFT code", "known_error": "In our tests on 61 crystals, our DFT code and VASP agreed within 0.05 eV on a centre and 1 point on a share nine times in ten, but another choice of orbitals often changes a share by 10 to 60% of itself, and typically moves a centre by 0.1 eV, or by 0.3 for an early metal's d and 0.7 for a metal's p."}, "notes": ["Our DFT code projects the states on free atoms' orbitals, made orthogonal by Löwdin's method, and our own script averages over energy, so counts and shares are approximate.", "A shell's centre is the mean energy of the middle 80% of its filled states, over all its element's atoms, and its marks are the means around their 10% and 90% points. Its count includes its share of the bonds, so a formally empty shell has one too.", "What a shell has below the lowest energy that is counted, as in the 2s bands of N, O and F, is left out, so its count can be short.", "Energies are from the Fermi level, and states are counted down to −12 eV, or −17 for Ba 5p. A shell may have gaps between its marks, so its centre is a mean and needn't be a level. Weight in a distant band can pull a mark far out, and the centre too.", "Densities of states are of both spins, and are converged to about 5%, except beside narrow peaks and in dips. Those at the Fermi level are averaged over about 0.1 eV, so beside a steep edge they take in its tail.", "The rest of the states lies in shells that aren't named, such as most elements' outer s, or in no orbital, as between the atoms. Most metals' empty p shells aren't projected on, so their neighbours' counts and shares take in part of that weight.", "The empty d shell of Ba is projected on for the shares, and not for the counts.", "The d shell of Ba is wide enough to take in part of the neighbours' states, so its weight at the Fermi level can be too high.", "These states are calculated without spin–orbit coupling, which would split Ba 5p.", "The remaining notes are on the crystal's structure and ground state.", "Without a U, r²SCAN can turn an insulating oxide or halide with moments into a metal.", "r²SCAN can give a metal moments that are too large, or that the real one lacks, and can choose the wrong order."], "caution": "The crystal's structure or ground state is in some doubt; see the notes after the results.", "structure": {"cell": {"a": 10.096, "c": 11.913}, "sites": [["Na", "6a", 0, 0, 0.25], ["Ba", "18e", 0.3592, 0, 0.25], ["Pd", "6b", 0, 0, 0], ["O", "36f", 0.018, 0.1695, 0.4001]], "relaxed_in": "r²SCAN", "starting_structure": "a calculated one from the Open Quantum Materials Database"}, "values": {"filled_shells": {"Ba 5p": {"electrons_per_atom": 5.8, "centre_eV": -10.72, "lower_mark_eV": -11.1, "upper_mark_eV": -9.5}, "Pd 4d": {"electrons_per_atom": 7.8, "centre_eV": -4.03, "lower_mark_eV": -4.9, "upper_mark_eV": -0.4}, "O 2p": {"electrons_per_atom": 5.2, "centre_eV": -1.63, "lower_mark_eV": -4.3, "upper_mark_eV": -0.4}}, "states_at_the_fermi_level_per_eV_per_atom": 0.6, "mean_states_per_eV_per_atom_in_ranges_from_the_fermi_level": {"−1.5 to 0 eV": 1.22, "−0.3 to 0 eV": 0.7, "0 to 0.3 eV": 0.29, "0 to 1.5 eV": 0.058}, "shares_at_the_fermi_level_percent": {"O 2p": 67, "Pd 4d": 24, "Ba 5d": 3, "the rest": 5}, "states_at_the_fermi_level_per_eV_per_atom_of_its_element": {"Ba 5d": 0.076, "Pd 4d": 1.6, "O 2p": 0.74}}, "ground_state": {"method": "r²SCAN", "program": "our DFT code", "energy_above_hull_meV_per_atom": 0, "magnetic_order": "ferromagnetic"}, "notes_on_the_results": {"notes": ["Within 1.5 eV of the Fermi level the density of states, per eV and atom and averaged over about 0.1 eV, is highest (1.61) at −0.65 eV. It stays above half of that from −1.58 to −0.23 eV, which reaches beyond those 1.5 eV. Within 1.5 eV of the Fermi level it is lowest (0.000) at +1.25 eV.", "The remaining notes are on the crystal's structure and ground state.", "The Pd ions lie on a symmetry axis and, by a rough count from the net moment, may have their d level partly filled. Uniform strains that split it led to no clearly lower state, but no run started from a Jahn–Teller distortion that alternates from ion to ion. So r²SCAN could have missed a gap that needs such a distortion, or an order of the orbitals or charges.", "The ground state's Fermi level lies about 0.2 eV below a gap of about 2.1 eV, with 2 holes between them for every 22 atoms."]}, "run_times": {"this_property": ["Our DFT code, r²SCAN single point with density of states, 2 runs (22 atoms, 5×5×5 k-mesh, 10×10×10 k-mesh for the density of states, spin-polarised): 99 s to 2.5 min each on 16 vCPUs (Intel Xeon).", "Of these, the runs added for the analysis of the shells (methods run: r²SCAN) used 26 vCPU-minutes.", "Of these, the runs added for the analysis of the Fermi level (methods run: r²SCAN) used 39 vCPU-minutes.", "A calculation may also rest on runs that weren't added for it."]}}